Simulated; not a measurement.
{"material": "amorphous Ge₂₀Te₅₃Se₂₇", "family": "infrared chalcogenide glasses", "design": {"base": "Te", "second": "Ge", "second_percent": 20, "third": "Se", "third_percent": 27, "fourth": null, "fourth_percent": 0}, "nominal_atomic_percent": {"Ge": 20.0, "Se": 27.0, "Te": 53.0}, "method": "One cell of this glass, which learned potentials quenched from the melt and DFT then relaxed. One cell's values scatter about the glass's. The melts were cooled under a load, which was chosen to bring six trial glasses near their measured densities. So fast a quench leaves more disorder than a real glass has, and the composition may really crystallise or unmix. VASP then calculated the cells in r²SCAN+rVV10 at one k-point, without spin. A cell counts as relaxed if no force is over 0.15 eV/Å. A learned potential proposes how the ions follow a strain or a field, and directions in which it slides are pinned. That can leave one cell's modulus a fifth too high. The moduli are Voigt's averages, an upper bound. Neighbours are counted within 0.4 Å of the sum of their covalent radii but not across four-membered rings, and their means are over the atoms. The mean bond length averages each kind of bond's median. The formation energy is from the elements' crystals and molecules, whose runs had their own cutoff and k-meshes, with no correction. The electrons' responses are plain r²SCAN's. The spectrum is of independent electrons on a finer mesh, with the empty bands raised by HSE06's shift. Tauc's line is fitted where α is 100,000 to 400,000 per cm. The index is at 1550 nm, from that spectrum alone. The index leaves out the defects' absorption, below the Tauc gap or under 0.25 eV in r²SCAN. A nearly gapless cell's index can be a fifth from the others'.", "check_against_measurements": {"summary": "Against measurements on chalcogenide films and glasses, this method's mean error, and its root-mean-square error in a change, were: density 3% low and 4% (32 cases, and 1 with no value); Young's modulus 14% low and 20% (32 cases); index 7% high and 11% (18 cases); dielectric constant κ 4% high and 24% (8 cases, and 2 with no value); Tauc gap 22% low and 29% (27 cases). Over amorphous materials of all sorts, they were 1% high and 2% for 50 bond lengths, and 1% high and 13% for 53 coordination numbers. Between like materials the Tauc gap did no better than predicting no change. There were too few cases to judge dielectric constant κ. No formation energy or thermal conductivity was compared.", "properties": {"density": {"bar": "met", "least_change_taken_as_resolved": "10%"}, "Young's modulus": {"bar": "missed, with an error in a change of 20%, against a bar of 13% and 44% for predicting no change", "least_change_taken_as_resolved": "22%"}, "refractive index": {"bar": "missed, with an error in a change of 11%, against a bar of 3.5% and 22% for predicting no change", "least_change_taken_as_resolved": "13%"}, "mean bond length": {"bar": "missed, with an error in a change of 2.7% among films, against a bar of 2% and 22% for predicting no change", "least_change_taken_as_resolved": "4%"}, "mean coordination number": {"bar": "missed, with an error in a change of 13% (15% among films), against a bar of 10% and 69% for predicting no change", "least_change_taken_as_resolved": "17%"}}, "failed": {"Tauc gap, between like materials": "an error in a change of 29%, against a bar of 9% and 24% for predicting no change"}}, "atoms_in_the_cell": {"Ge": 20, "Se": 27, "Te": 53}, "density_g_per_cm3": 5.104, "youngs_modulus_gpa": 18.729, "mean_coordination": 2.46, "mean_bond_length_angstrom": 2.583, "formation_energy_ev_per_atom": -0.028, "static_dielectric_constant": 17.693, "refractive_index": 3.428, "tauc_gap_ev": 1.043, "bulk_modulus_gpa": 14.789, "shear_modulus_gpa": 7.265, "electronic_dielectric_constant": 11.367, "hse06_gap_between_levels_at_gamma_ev": 0.976, "failures": [], "structure_from_the_learned_potential": {"cubic_cell_side_angstrom": 14.964, "positions_angstrom": {"Ge": [[3.557, 14.575, 13.17], [8.595, 14.874, 10.676], [11.776, 9.436, 8.431], [11.012, 0.037, 2.495], [14.096, 6.771, 8.114], [6.681, 2.638, 9.593], [10.774, 11.147, 2.709], [9.433, 1.479, 5.62], [4.0, 13.741, 10.293], [5.982, 1.775, 5.926], [13.935, 14.858, 9.056], [11.398, 7.511, 2.71], [5.412, 7.498, 11.591], [2.814, 9.04, 12.554], [0.966, 13.584, 0.767], [0.256, 10.296, 13.875], [6.796, 12.853, 13.28], [11.588, 9.416, 14.554], [2.706, 9.447, 6.335], [1.432, 12.227, 8.082]], "Se": [[8.714, 0.086, 1.858], [10.139, 7.941, 0.749], [12.679, 14.637, 7.039], [12.926, 6.775, 10.162], [13.754, 8.96, 7.218], [12.202, 9.494, 3.733], [2.131, 10.032, 8.56], [7.211, 1.69, 11.701], [3.32, 6.727, 12.501], [4.796, 9.827, 11.47], [3.654, 0.94, 11.184], [2.927, 12.55, 12.072], [0.975, 10.068, 4.778], [3.311, 13.711, 7.995], [0.682, 9.584, 11.619], [5.582, 14.543, 14.421], [12.495, 0.364, 10.867], [2.014, 0.505, 14.702], [7.769, 3.057, 5.03], [14.552, 12.556, 14.049], [0.259, 1.352, 6.078], [2.44, 9.931, 14.763], [11.238, 11.619, 0.44], [14.845, 12.751, 9.773], [11.559, 13.089, 3.879], [13.195, 6.043, 2.15], [13.841, 8.716, 0.009]], "Te": [[9.772, 6.066, 4.244], [10.216, 4.444, 11.755], [2.686, 6.834, 6.199], [14.532, 0.18, 2.32], [2.126, 14.153, 4.287], [12.955, 4.931, 6.578], [3.835, 3.184, 6.134], [0.704, 1.759, 8.554], [0.137, 3.98, 5.131], [0.128, 6.739, 3.818], [10.504, 7.134, 8.546], [10.314, 2.064, 8.064], [6.203, 10.56, 14.395], [12.493, 0.528, 0.439], [5.786, 14.641, 4.38], [12.22, 10.661, 10.747], [2.393, 6.063, 2.103], [5.351, 2.421, 2.061], [13.522, 3.952, 10.832], [3.418, 3.424, 13.421], [0.791, 3.788, 14.26], [6.54, 12.921, 10.657], [9.219, 1.303, 14.591], [5.889, 6.626, 9.158], [8.402, 10.252, 3.424], [5.93, 11.294, 7.836], [7.656, 4.617, 12.772], [9.809, 3.751, 1.062], [9.279, 13.533, 13.021], [0.18, 12.283, 5.7], [11.524, 1.952, 4.184], [3.038, 2.248, 3.513], [5.977, 7.355, 4.185], [4.89, 4.673, 0.471], [4.911, 10.515, 5.444], [4.122, 8.218, 2.34], [6.538, 11.622, 1.981], [10.447, 11.063, 6.865], [7.511, 9.232, 8.903], [7.368, 7.326, 13.296], [10.507, 9.064, 12.205], [10.736, 13.373, 8.235], [14.345, 1.61, 12.252], [4.494, 4.02, 9.412], [7.664, 5.911, 2.394], [6.507, 0.519, 8.117], [11.641, 4.573, 14.23], [8.613, 4.135, 8.625], [8.451, 14.036, 4.941], [8.582, 7.931, 6.546], [2.721, 12.35, 2.28], [1.645, 6.332, 8.689], [14.74, 5.741, 12.577]]}}, "structure_relaxed_by_dft": {"cubic_cell_side_angstrom": 14.988, "positions_angstrom": {"Ge": [[3.55, 14.611, 13.178], [8.635, 14.927, 10.72], [11.859, 9.489, 8.451], [11.04, 14.928, 2.475], [14.133, 6.811, 8.223], [6.735, 2.714, 9.726], [10.782, 11.085, 2.636], [9.447, 1.477, 5.706], [4.024, 13.763, 10.28], [6.006, 1.82, 6.015], [14.074, 14.859, 9.025], [11.421, 7.513, 2.527], [5.418, 7.573, 11.59], [2.769, 9.058, 12.549], [0.916, 13.568, 0.741], [0.155, 10.327, 13.816], [6.796, 12.893, 13.317], [11.367, 9.415, 14.419], [2.854, 9.415, 6.36], [1.535, 12.219, 8.104]], "Se": [[8.74, 0.08, 1.85], [10.022, 7.859, 0.64], [12.878, 14.679, 6.955], [12.937, 6.813, 10.254], [13.874, 9.014, 7.296], [12.35, 9.476, 3.484], [2.264, 10.027, 8.567], [7.291, 1.703, 11.801], [3.315, 6.752, 12.446], [4.762, 9.895, 11.517], [3.678, 0.942, 11.173], [2.897, 12.602, 12.056], [1.179, 10.121, 4.766], [3.415, 13.702, 7.947], [0.674, 9.648, 11.567], [5.58, 14.613, 14.429], [12.591, 0.328, 10.813], [1.989, 0.475, 14.727], [7.808, 3.097, 5.112], [14.446, 12.577, 14.076], [0.278, 1.465, 6.119], [2.302, 9.863, 14.77], [10.938, 11.58, 0.326], [14.943, 12.741, 9.773], [11.636, 12.989, 3.781], [13.179, 5.987, 1.956], [13.643, 8.718, 14.705]], "Te": [[9.882, 6.168, 4.231], [10.283, 4.502, 11.893], [2.608, 6.806, 6.221], [14.58, 0.196, 2.312], [2.077, 14.136, 4.291], [12.909, 5.089, 6.609], [3.865, 3.242, 6.179], [0.879, 1.685, 8.595], [0.031, 4.033, 5.166], [14.96, 6.75, 3.703], [10.58, 7.174, 8.52], [10.347, 2.119, 8.13], [6.114, 10.672, 14.533], [12.519, 0.581, 0.443], [5.833, 14.801, 4.364], [12.171, 10.737, 10.76], [2.158, 6.125, 1.978], [5.351, 2.487, 2.085], [13.491, 3.921, 10.841], [3.367, 3.417, 13.42], [0.732, 3.758, 14.283], [6.544, 12.923, 10.689], [9.205, 1.486, 14.762], [5.921, 6.649, 9.182], [8.387, 10.268, 3.379], [6.035, 11.298, 7.82], [7.748, 4.752, 12.974], [10.046, 3.799, 1.2], [9.275, 13.575, 13.038], [0.179, 12.215, 5.765], [11.558, 1.793, 4.249], [3.071, 2.282, 3.615], [5.668, 6.5, 4.276], [4.793, 4.669, 0.408], [5.104, 10.39, 5.459], [4.006, 8.051, 2.709], [6.68, 11.879, 1.996], [10.606, 11.068, 6.773], [7.647, 9.283, 8.927], [7.324, 7.449, 13.357], [10.226, 9.255, 12.072], [10.823, 13.453, 8.046], [14.38, 1.573, 12.251], [4.55, 4.112, 9.528], [7.725, 5.728, 2.51], [6.556, 0.598, 8.229], [11.837, 4.545, 14.288], [8.674, 4.189, 8.749], [8.351, 14.065, 5.311], [8.609, 7.974, 6.552], [2.751, 12.416, 2.279], [1.644, 6.28, 8.74], [14.757, 5.714, 12.58]]}}, "run_times": ["melt and quench on a learned NEP in LAMMPS, and an anneal on PET-MAD-S 1.6, 6 runs (100 atoms): 1,042 to 1,147 s each on 4 vCPUs (AMD EPYC).", "r²SCAN+rVV10 relaxation in VASP, 6 runs (100 atoms): 1,031 to 1,864 s each on 16 vCPUs (AMD EPYC, Intel Xeon).", "r²SCAN response to a field in VASP, 4 runs (100 atoms): 2,059 to 6,875 s each on 16 vCPUs (AMD EPYC).", "r²SCAN+rVV10 force constants in VASP, 4 runs (100 atoms): 828 to 1,121 s each on 16 vCPUs (AMD EPYC).", "r²SCAN+rVV10 elastic constants in VASP, 6 runs (100 atoms): 949 to 1,805 s each on 16 vCPUs (AMD EPYC).", "HSE06 levels in VASP, 4 runs (100 atoms): 276 to 388 s each on 16 vCPUs (AMD EPYC).", "r²SCAN optical spectrum in VASP, 4 runs (100 atoms): 406 to 1,507 s each on 16 vCPUs (AMD EPYC, Intel Xeon)."]}